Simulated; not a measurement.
{"film": "Ru", "face": "Ru(0001)", "precursor": "Ru(PF3)5", "co_reactants": ["O2", "H2"], "about": "A calculated cycle of thermal atomic layer deposition (ALD), in growth on one face of the film itself, so it says nothing of nucleation on another material. Its values are calculated, and use a measurement only where they say so. The precursor and the process may never have been tried, and volatility wasn't calculated. * marks an adsorbed species, (g) a gas and (s) a solid. Formulas show which atoms are joined, and no multiple bonds.", "caveat": "In rev-vdW-DF2's tests of this slab with Cl, CO and an adatom, a finer k-mesh than the energies' moved an energy of adsorption by up to 0.01 eV (0.5%), a wider cell (where the site was the same) by 0.01 eV (0.6%), and more held layers by 0.07 eV (3.3%), where the percentages are of those energies' mean size.", "series": ["Thermal ALD on Ru(0001) with O2 and then H2, in which the metal's precursor changes", "Thermal ALD on Ru(0001) from Ru(PF3)5, in which the co-reactant changes", "Thermal ALD from Ru(PF3)5 and O2 and then H2, in which the film or its face changes"], "conditions": "Ru(PF3)5 at 10 Pa for 2 s, then O2 at 100 Pa for 10 s, then H2 at 100 Pa for 10 s, each followed by 5 s in vacuum.", "method": {"slab": "The slab was cut from the crystal at rev-vdW-DF2's lattice (a = 2.711, c = 4.276 Å), and is 6.4 Å thick, with its lowest 50% of atoms held.", "dft": "Plane-wave PAW DFT in our DFT code. Each adsorbed fragment and each step was calculated alone on a slab about 11 to 14 Å wide. Learned potentials proposed poses and paths, and rev-vdW-DF2 gave the structures and the adsorbates' harmonic vibrations. r²SCAN+rVV10, optB88-vdW and RPBE are single points on those. optB88-vdW is close kin to rev-vdW-DF2, so their agreement shows little. RPBE has no dispersion, and can leave a molecule unbound on those structures, which acts as a false barrier to its landing, so its kinetics means little for bulky precursors.", "network": "The steps were listed by rule: the loss of each ligand, the scissions of small fragments, chosen transfers of H and of ligands, and the ways to volatile products. A step outside that list may be faster. A metal complex or silane that any of our cycles doses is taken only in the pose in which it lands, even where a step makes it on the face. Some have a form that is lower by 0.2 to about 2 eV, so such a step can be far too slow.", "rates": "Harmonic transition-state theory, on the adsorbates' own modes less a saddle's lowest, with those under 50 cm⁻¹ raised to that, and ideal gases with their full entropy. There's no tunnelling, and equivalent paths count once. Diffusion and a molecule's landing in its adsorbed state are assumed to have no barrier. An atom joins or leaves a solid, with no barrier, as a bare adatom. On a flat face a lone one usually lies well above the solid, so the last ligand may leave more easily at a real step or island. A metal atom can also do so with one of the face's O, as at a kink, and in a further run with one halogen. Either can give etching, which may or may not be real. Where DFT's layers of a compound film's own elements, or of Al or Zn, gather into islands, atoms also pass straight between those and the solids, which can speed etching as well as growth, though a step's values are a lone adatom's. Other atoms first have to leave theirs.", "simulation": "Our own mean-field rate equations, with 15 sites a nm² and nothing fitted to measurements, ran from the clean face for up to 100 cycles. Residues can go on building up for thousands, so even a growth that isn't marked as still changing may later fall, or stop. By-products never return, one with a metal, Si or B but no C or H leaves no faster than its vapour pressure in that functional allows (where it isn't also a reactant, and the calculated solids and 100 Pa of O2 can make it up; RPBE's is often many powers of ten above the others', and can give false etching), and the face keeps its structure. In a cycle, residues stay on top and block the face, and a solid that their chemical potentials favour is only noted. The precursor was also run by itself, on the steps that all its cycles on this face share, and once more with its metal's carbides, nitrides, oxides and phosphides free to grow and one atomic layer of the film within reach. Any carbon of its own can also become graphite, with no barrier, in a third such run, and in no other. In those three its own O, and its N except on a nitride, are crowded as its other fragments are. No other solid has a surface of its own, so the model can miss the growth of an oxide that ends a real window. The cycles ended sooner only where they repeated exactly, or were very slow to integrate. Any others are marked as still changing if their deposit varied by over 5% plus 0.005 atoms a nm² in the last 30, unless they swing. A swing's mean can depend on the time steps. Bare foreign adatoms that are under 1e-20 a site name no solid, unless the face also holds islands of them, or bare carbon chains.", "crowding": "A fragment's binding weakens as in DFT's layers of it, or of one with the same two or more atoms other than H, and steeply beyond the densest, which a small cell can make too sharp for a large ligand. Any other, and NH3, is raised by the layer's spreading pressure times its van der Waals footprint, and if it's volatile by at most its binding. Any attraction in DFT's layers is left out, unless single atoms gather into islands. A gas with a calculated vapour pressure counts as volatile above 1e-4 Pa, a sharp switch that can itself start or stop the growth. Only this cycle's own layers lend their curves, so another cycle on this face may crowd the same fragment differently. A molecule that may lie on top of the layer takes almost no room, so one that evaporates slowly can pile up past a layer. A metal complex's saddle is raised as its reactants are, and any other by the mean of its two sides. There are no hydrogen bonds between unlike species, so NH3 and H2O are hindered too much. In 5678 of our rev-vdW-DF2 calculations of a fragment or a saddle in a layer of another, made after this rule was chosen, the mean rise was 0.52 eV, and 0.80 eV by this rule, whose mean error was 0.50 eV (77% of the rises' mean size). 40% of those layers were of O, CO, Cl or F, and 75% on pure metals. A full layer can jam, since a step's products need their whole size in it, which can give a false lack of growth. Growth can be very sensitive to those sizes: making one residue 7% smaller cut one cycle's a hundredfold, and giving fragments that differ only in H their own sizes, in place of one, moved some onsets by over 200 K, in several functionals alike. The model also assumes that H crowds only H, that bare metal atoms crowd only each other, that a co-reactant's own O, N, halogen, Si, B, Al or Zn species crowd only each other (but for O beside a halide or oxide precursor), and that all the rest crowd each other. In DFT's layers those groups do crowd each other. The assumption stands in for a real layer's defects and for reactions on top of it, so the groups' amounts can add up to more than a real face holds. One further run has a single group."}, "checks_against_measurements": ["This model missed our pass mark against published processes (70% of each outcome right, and temperatures within 50 K, better than guessing their median and 75% in order). So did an earlier version, whose cases guided its changes. It ran at its own doses, on flat faces, and is fitted to no case, but wasn't built blind to any. Growth counted, self-limited or not, at any temperature that the paper tried, unless one foreign solid stayed favoured. The figures are rev-vdW-DF2's. Its new cases are too few for a pass. Of 6 processes that grew the metal, it grew it in 3, but all of those are just old cases with one more dose. In 6 that grew an oxide or a nitride, it grew no metal, but nothing else either. For 7 precursors, its temperatures of decomposition were a mean 219 K from the published ones (42% of the absolute temperature; +162 K with its sign), or 120 K (23%; +40 K) if their carbon can become graphite, against 85 K for guessing their median. Many of the published ones are only upper bounds, and one is disputed. On the old cases, which are no test of the changes, it grew the metal in 19 of the 24 that did (RPBE in 4, and rev-vdW-DF2 in 2 if every adsorbate crowds every other), and wrongly in 3 of the 11 that didn't. It was off by 78 K (16%; +58 K) in 18 lowest reported temperatures of growth, against 47 K for guessing, and by 267 K (50%; +255 K) in 8 of decomposition, or 126 K (24%; +37 K) with graphite, against 86 K. Temperatures outside 50 to 650 °C count as those ends, and without graphite 9 of the 15 precursors didn't decompose below 650 °C. Most of the processes that grew the metal burn the ligands of Ru, Rh or Ir, and none confirms the model's growth from a chloride, or of a silicide or an aluminide.", "Against the tabulated enthalpies of 26 whole reactions of 12 precursors (halides, carbonyls and RuO₄), for each molecule of precursor, the mean absolute error was 1.57 eV (47% of the mean size) in rev-vdW-DF2, 1.59 (47%) in r²SCAN+rVV10, 1.94 (57%) in optB88-vdW and 1.76 (52%) in RPBE. Every one was too far uphill in every method, so the methods' spread doesn't show this error. VASP repeated three of them in all but RPBE, and was a further 0.05 to 0.36 eV uphill (2% to 13% of the error). In rev-vdW-DF2, 93 differences between them of over 0.3 eV (5.1 on average) were 15% off, and 95% had the right sign. So rev-vdW-DF2 missed our pass mark (0.5 eV and 15%). For 3 that burn two precursors' ligands, the mean absolute error was 5.53 eV (8.9% of the mean size) in rev-vdW-DF2, 4.46 (7.1%) in r²SCAN+rVV10, 5.67 (9.1%) in optB88-vdW and 4.88 (7.8%) in RPBE. So rev-vdW-DF2 missed our pass mark (the same).", "Against 15 barriers of small molecules on Ru, Rh, Ir and NiAl, derived from measurements (three are those of functionals that match molecular beams, one of them RPBE), the mean absolute error was 0.41 eV (46% of the mean size) in rev-vdW-DF2, 0.50 (55%) in r²SCAN+rVV10, 0.35 (39%) in optB88-vdW and 0.16 (18%) in RPBE. On average rev-vdW-DF2 put the 7 from the gas 0.56 eV (77%) too low, the 5 splittings on the surface 0.29 eV (31%) too low and the 3 recombinations 0.28 eV (22%) too high. In rev-vdW-DF2, 29 differences between them of over 0.2 eV (0.87 on average) were 58% off, and 86% had the right sign. So rev-vdW-DF2 missed our pass mark (0.2 eV and 25%, with differences under 50% off and 85% right in sign). RPBE met it. Trends between faces are barely tested. No measured case had a halogen, a precursor or a large ligand, or was on Mo or a silicide.", "Against 9 binding energies of H, O and small molecules on Ru, Rh and Ir, derived from measurements, the mean absolute error was 0.33 eV (29% of the mean size) in rev-vdW-DF2, 0.49 (43%) in r²SCAN+rVV10, 0.33 (29%) in optB88-vdW and 0.29 (25%) in RPBE. In rev-vdW-DF2, all of them were too strong. RPBE's error is mostly that of NH₃ and two alkanes, which it binds too weakly or not at all. In rev-vdW-DF2, 7 differences between them of over 0.2 eV (0.61 on average) were 25% off, and 100% had the right sign. So rev-vdW-DF2 missed our pass mark (0.2 eV and 25%, with differences under 50% off and 85% right in sign). Trends between faces are barely tested. No measured case had a halogen, a precursor or a large ligand, or was on Mo or a compound."], "this_network": {"fragments": 30, "steps": {"with a saddle": 28, "with no saddle on their lowest proposed path": 2, "dropped, since a fragment of theirs falls apart by itself": 1}, "layers": 6}, "how_steps_are_given": "Each functional's list is the reaction energy and the barrier (electronic, in eV), and log10 of the rate constant per second at 200, 300 and 400 °C. All are for the bare face, and count from reactants that lie apart, so crowding changes them. A rate is the constant times each reactant's coverage, and a landing's is for one site at its dose's pressure. The bonds and the prefactor are rev-vdW-DF2's, and the prefactor goes with the electronic barrier at 300 °C. The lists of fastest steps rank only scissions, chosen transfers and desorption, and not additions or most other reverse steps, which may be faster.", "cycle": {"simulation": "rev-vdW-DF2's at 400 °C", "outcome": "no growth of Ru", "route": "A closed route for one unit of film, which doesn't run at any useful rate. It's pieced together from the commonest steps in any of that simulation's cycles, with a preference for taking up a co-reactant and for ordinary by-products. On balance this route takes up no H2.", "net": {"reaction": "Ru(PF3)5(g) + 5/2 O2(g) → Ru(s) + 5 POF3(g)", "electronic energy, and free energy at 200, 300 and 400 °C with each gas at 1 bar, in eV": {"rev-vdW-DF2": [-11.55, -12.47, -12.65, -12.82], "r²SCAN+rVV10": [-12.12, -13.03, -13.21, -13.39], "optB88-vdW": [-11.5, -12.42, -12.6, -12.77], "RPBE": [-11.27, -12.18, -12.37, -12.54]}, "agreement": "The functionals agree on the sign at 300 °C, where they differ by up to 0.84 eV, or 7% of its mean size.", "by_other_methods": {"about": "Enthalpy at 298 K, partly from measurement. The gases and the solid's free atoms are in each method, in Gaussians, with rev-vdW-DF2's vibrations. The atoms condense by their elements' measured enthalpies of sublimation (CRC Handbook, 2000), and a compound forms from its elements in rev-vdW-DF2. It has no spin–orbit coupling, whose lowering of a heavy atom would put deposition further downhill. No rate or simulation uses it. Against the tabulated enthalpies of 12 reductions of gaseous halides and oxides by H₂, the mean absolute error was 0.46 eV (20% of the mean size) in ωB97M-V, 0.55 (23%) in ωB97M(2) and 0.35 (15%) in CCSD(T). So ωB97M-V missed our pass mark (0.5 eV and 15%). On the 26 reactions by which the slabs' methods were checked, the mean absolute error was 0.72 eV (21% of the mean size) in ωB97M-V, 0.85 (25%) in ωB97M(2) and 0.32 (9.4%) in CCSD(T). On the 3 that burn ligands, the mean absolute error was 1.68 eV (2.7% of the mean size) in ωB97M-V, 1.68 (2.7%) in ωB97M(2) and 0.32 (2.1%) in CCSD(T) (on the 1 that gave a value). No scored case had Rh or Ir.", "enthalpy_at_25_°C_eV": {"CCSD(T)": -13.06, "ωB97M-V": -12.37, "ωB97M(2)": -11.95}}}, "doses": [{"dose": "Ru(PF3)5", "sum": "Ru(PF3)5(g) → Ru(s) + 15 F* + 5 P*", "steps": [{"step": "Ru(PF3)5(g) → Ru(PF3)5*", "rev-vdW-DF2": [-0.51, 0.0, 3.5, 2.9, 2.4], "r²SCAN+rVV10": [-0.79, 0.0, 3.5, 3.5, 3.5], "optB88-vdW": [-0.74, 0.0, 3.5, 3.5, 3.5], "RPBE": [0.42, 0.42, -6.3, -5.2, -4.5]}, {"step": "Ru(PF3)5* → Ru(PF3)4* + PF3*", "rev-vdW-DF2": [-2.85, 0.44, 6.7, 7.5, 8.1], "r²SCAN+rVV10": [-3.44, 0.15, 9.8, 10.0, 10.2], "optB88-vdW": [-2.67, 0.4, 7.1, 7.8, 8.3], "RPBE": [-1.14, 1.64, -6.1, -3.1, -1.0], "bonds_at_the_saddle": "Ru–P 2.33 Å", "log10_prefactor": 11.4}, {"step": "Ru(PF3)4* → Ru(PF3)3* + PF3*", "rev-vdW-DF2": [-1.27, 0.03, 11.9, 11.9, 11.9], "r²SCAN+rVV10": [-1.18, 0.01, 12.0, 12.1, 12.1], "optB88-vdW": [-1.29, 0.05, 11.7, 11.7, 11.8], "RPBE": [-1.86, 0.07, 11.4, 11.5, 11.6], "bonds_at_the_saddle": "Ru–P 2.37 Å", "log10_prefactor": 12.2}, {"step": "Ru(PF3)3* → Ru(PF3)2* + PF3*", "rev-vdW-DF2": [-0.15, 0.42, 8.2, 8.9, 9.5], "r²SCAN+rVV10": [-0.29, 0.38, 8.6, 9.3, 9.8], "optB88-vdW": [-0.1, 0.4, 8.3, 9.0, 9.6], "RPBE": [0.03, 0.57, 6.5, 7.5, 8.3], "bonds_at_the_saddle": "Ru–P 3.30 Å", "log10_prefactor": 12.6}, {"step": "Ru(PF3)2* → Ru(PF3)* + PF3*", "rev-vdW-DF2": [-0.6, 8.4, 9.1, 9.6], "r²SCAN+rVV10": [-0.61, 0.47, 7.4, 8.3, 8.9], "optB88-vdW": [-0.58, 0.35, 8.8, 9.4, 9.9], "RPBE": [-0.52, 0.31, 9.1, 9.7, 10.1], "bonds_at_the_saddle": "Ru–P 3.33 Å", "log10_prefactor": 12.5}, {"step": "Ru(PF3)* → Ru* + PF3*", "rev-vdW-DF2": [-0.04, 0.44, 8.1, 8.9, 9.5], "r²SCAN+rVV10": [0.0, 0.52, 7.3, 8.3, 8.9], "optB88-vdW": [-0.04, 0.46, 7.9, 8.8, 9.4], "RPBE": [-0.13, 0.47, 7.9, 8.7, 9.3], "bonds_at_the_saddle": "Ru–F 3.34 Å", "log10_prefactor": 12.8}, {"step": "PF3* → PF2* + F*", "times": "5", "rev-vdW-DF2": [-0.05, 0.91, 3.2, 4.9, 6.1], "r²SCAN+rVV10": [-0.09, 0.92, 3.1, 4.8, 5.9], "optB88-vdW": [-0.01, 0.94, 2.9, 4.6, 5.8], "RPBE": [0.13, 1.07, 1.5, 3.5, 4.9], "bonds_at_the_saddle": "F–P 2.11 Å", "log10_prefactor": 12.9}, {"step": "PF2* → PF* + F*", "times": "5", "rev-vdW-DF2": [-0.2, 0.62, 6.5, 7.6, 8.4], "r²SCAN+rVV10": [-0.28, 0.7, 5.6, 6.9, 7.8], "optB88-vdW": [-0.19, 0.62, 6.5, 7.7, 8.5], "RPBE": [-0.06, 0.73, 5.4, 6.7, 7.6], "bonds_at_the_saddle": "P–F 2.14 Å", "log10_prefactor": 13.1}, {"step": "PF* → F* + P*", "times": "5", "rev-vdW-DF2": [0.04, 0.87, 4.0, 5.6, 6.7], "r²SCAN+rVV10": [-0.04, 0.96, 3.0, 4.8, 6.0], "optB88-vdW": [-0.01, 0.82, 4.6, 6.1, 7.1], "RPBE": [0.21, 0.98, 2.9, 4.7, 5.9], "bonds_at_the_saddle": "F–P 2.16 Å", "log10_prefactor": 13.3}, {"step": "Ru* → Ru(s)", "reaction_energy_eV": {"rev-vdW-DF2": -1.34, "r²SCAN+rVV10": -1.37, "optB88-vdW": -1.26, "RPBE": -1.24}}]}, {"dose": "O2", "sum": "5/2 O2(g) + 15 F* + 5 P* → 5 POF3(g)", "steps": [{"step": "O2(g) → O2*", "times": "5/2", "rev-vdW-DF2": [-1.0, 0.0, 5.2, 5.1, 5.1], "r²SCAN+rVV10": [-0.82, 0.0, 5.2, 5.1, 5.1], "optB88-vdW": [-1.02, 0.0, 5.2, 5.1, 5.1], "RPBE": [-0.36, 0.0, 5.2, 5.0, 4.7]}, {"step": "O2* → 2 O*, with no saddle by assumption", "times": "5/2", "note": "Many starts of O2* fell apart as they relaxed on the learned potential PET-MAD, so the simulation lets it split and rejoin with no saddle, beside any path that has one. DFT didn't test that.", "reaction_energy_eV": {"rev-vdW-DF2": -5.12, "r²SCAN+rVV10": -5.59, "optB88-vdW": -5.11, "RPBE": -4.73}}, {"step": "O* + P* → PO*", "times": "5", "rev-vdW-DF2": [0.83, 1.58, -3.3, -0.4, 1.7], "r²SCAN+rVV10": [0.94, 1.82, -5.9, -2.5, -0.1], "optB88-vdW": [0.81, 1.57, -3.3, -0.3, 1.7], "RPBE": [0.45, 1.5, -2.5, 0.3, 2.2], "bonds_at_the_saddle": "O–P 2.00 Å", "log10_prefactor": 13.5}, {"step": "PO* + F* → PFO*", "times": "5", "rev-vdW-DF2": [-0.2, 0.67, 5.6, 6.8, 7.7], "r²SCAN+rVV10": [-0.17, 0.8, 4.1, 5.6, 6.7], "optB88-vdW": [-0.17, 0.65, 5.7, 6.9, 7.8], "RPBE": [-0.16, 0.64, 5.9, 7.1, 7.9], "bonds_at_the_saddle": "P–F 2.26 Å", "log10_prefactor": 12.7}, {"step": "PFO* + F* → PF2O*", "times": "5", "rev-vdW-DF2": [-0.16, 0.71, 5.3, 6.6, 7.6], "r²SCAN+rVV10": [-0.16, 0.81, 4.2, 5.7, 6.8], "optB88-vdW": [-0.17, 0.68, 5.6, 6.9, 7.8], "RPBE": [-0.22, 0.68, 5.6, 6.9, 7.8], "bonds_at_the_saddle": "P–F 2.55 Å", "log10_prefactor": 12.9}, {"step": "PF2O* + F* → POF3*", "times": "5", "note": "Its lowest proposed path had no saddle. Any further barrier is the height of a pose on that path over the lowest one.", "rev-vdW-DF2": [0.89, 0.89, 3.0, 4.7, 6.0], "r²SCAN+rVV10": [1.06, 1.06, 1.3, 3.3, 4.8], "optB88-vdW": [0.89, 0.89, 3.1, 4.8, 6.0], "RPBE": [0.84, 0.84, 3.6, 5.2, 6.4], "log10_prefactor": 12.6}, {"step": "POF3* → POF3(g)", "times": "5", "rev-vdW-DF2": [0.94, 0.94, 6.8, 8.4, 9.5], "r²SCAN+rVV10": [1.06, 1.06, 5.5, 7.4, 8.6], "optB88-vdW": [0.96, 0.96, 6.6, 8.3, 9.4], "RPBE": [-0.01, 0.0, 13.0, 13.1, 13.1], "log10_prefactor": 16.7}]}]}, "competing_reactions": {"fastest_steps_of_each_reactant_and_ligand": {"Ru(PF3)5*": [{"step": "Ru(PF3)5* → Ru(PF3)5(g)", "rev-vdW-DF2": [0.51, 0.51, 13.0, 13.1, 13.1], "r²SCAN+rVV10": [0.79, 0.79, 10.0, 11.2, 12.1], "optB88-vdW": [0.74, 0.74, 10.5, 11.6, 12.4], "RPBE": [-0.42, 0.0, 13.0, 13.1, 13.1], "log10_prefactor": 17.5}, {"step": "Ru(PF3)5* → Ru(PF3)4* + PF3*", "values": "as above"}], "O2*": [{"step": "O2* → 2 O*", "note": "Its lowest proposed path had no saddle. Any further barrier is the height of a pose on that path over the lowest one.", "rev-vdW-DF2": [-5.12, 0.0, 13.0, 13.1, 13.1], "r²SCAN+rVV10": [-5.59, 0.0, 13.0, 13.1, 13.1], "optB88-vdW": [-5.11, 0.0, 13.0, 13.1, 13.1], "RPBE": [-4.73, 0.0, 13.0, 13.1, 13.1], "log10_prefactor": 13.1}, {"step": "O2* → O2(g)", "rev-vdW-DF2": [1.0, 1.0, 5.8, 7.5, 8.7], "r²SCAN+rVV10": [0.82, 0.82, 7.7, 9.1, 10.1], "optB88-vdW": [1.02, 1.02, 5.5, 7.3, 8.5], "RPBE": [0.36, 0.36, 12.6, 13.1, 13.1], "log10_prefactor": 16.3}], "H2*": [{"step": "H2* → 2 H*", "rev-vdW-DF2": [-0.71, 0.04, 13.0, 13.1, 13.1], "r²SCAN+rVV10": [-0.77, 0.02, 13.0, 13.1, 13.1], "optB88-vdW": [-0.67, 0.05, 13.0, 13.1, 13.1], "RPBE": [-0.66, 0.04, 13.0, 13.1, 13.1], "bonds_at_the_saddle": "H–H 1.18 Å", "log10_prefactor": 13.4}, {"step": "H2* → H2(g)", "rev-vdW-DF2": [0.52, 0.52, 9.1, 9.9, 10.5], "r²SCAN+rVV10": [0.69, 0.69, 7.3, 8.5, 9.3], "optB88-vdW": [0.44, 0.44, 9.9, 10.6, 11.1], "RPBE": [0.28, 0.28, 11.6, 12.0, 12.3], "log10_prefactor": 14.5}], "PF3*": [{"step": "PF3* → PF2* + F*", "values": "as above"}, {"step": "PF3* → PF3(g)", "rev-vdW-DF2": [1.81, 1.81, -1.8, 1.3, 3.5], "r²SCAN+rVV10": [2.24, 2.24, -6.4, -2.5, 0.3], "optB88-vdW": [1.8, 1.8, -1.7, 1.5, 3.6], "RPBE": [1.21, 1.21, 4.6, 6.6, 8.0], "log10_prefactor": 17.2}]}, "the_precursor_alone": {"about": "One dose and purge of the precursor on the clean face at 400 °C, in rev-vdW-DF2's simulation.", "gases_given_off_less_taken_up_per_nm2": {"Ru(PF3)5(g)": -0.051}, "left_on_each_nm2": {"F*": 0.75, "P*": 0.24}, "one_of_its_routes": "Ru(PF3)5(g) → Ru(s) + 15 F* + 5 P*", "steps": [{"step": "Ru(PF3)5(g) → Ru(PF3)5*", "values": "as above"}, {"step": "Ru(PF3)5* → Ru(PF3)4* + PF3*", "values": "as above"}, {"step": "Ru(PF3)4* → Ru(PF3)3* + PF3*", "values": "as above"}, {"step": "Ru(PF3)3* → Ru(PF3)2* + PF3*", "values": "as above"}, {"step": "Ru(PF3)2* → Ru(PF3)* + PF3*", "values": "as above"}, {"step": "Ru(PF3)* → Ru* + PF3*", "values": "as above"}, {"step": "PF3* → PF2* + F*", "times": "5", "values": "as above"}, {"step": "PF2* → PF* + F*", "times": "5", "values": "as above"}, {"step": "PF* → F* + P*", "times": "5", "values": "as above"}, {"step": "Ru* → Ru(s)", "values": "as above"}]}, "by_thermodynamics": {"about": "Each reactant's most favourable overall reaction by itself or with the film, whatever its rate, among the calculated solids and this network's gases, by rev-vdW-DF2's free energy at 300 °C.", "Ru(PF3)5": {"reaction": "Ru(PF3)5(g) → Ru(s) + 5 PF3(g)", "electronic energy, and free energy at 200, 300 and 400 °C with each gas at 1 bar, in eV": {"rev-vdW-DF2": [2.3, -1.19, -1.85, -2.49], "r²SCAN+rVV10": [3.52, 0.03, -0.62, -1.26], "optB88-vdW": [2.31, -1.18, -1.83, -2.47], "RPBE": [1.59, -1.9, -2.55, -3.19]}, "agreement": "The functionals agree on the sign at 300 °C, where they differ by up to 1.93 eV, or 113% of its mean size."}, "O2": {"reaction": "Ru(s) + O2(g) → RuO2(s)", "electronic energy, and free energy at 200, 300 and 400 °C with each gas at 1 bar, in eV": {"rev-vdW-DF2": [-3.52, -2.56, -2.37, -2.18], "r²SCAN+rVV10": [-3.73, -2.77, -2.58, -2.4], "optB88-vdW": [-3.79, -2.83, -2.64, -2.45], "RPBE": [-2.5, -1.54, -1.35, -1.16]}, "agreement": "The functionals agree on the sign at 300 °C, where they differ by up to 1.29 eV, or 58% of its mean size."}, "H2": "none"}, "decomposition_in_the_gas": {"method": "Single points in Gaussian bases in our DFT code, on PBE0-D3(BJ) structures, for the single steps that a search with the learned potential OrbMol-v2 found likeliest. Saddles have transition-state theory's rates, and bonds that break without one a ceiling, from rejoining at every collision. The rates are for 10 Pa of the vapour in 100 Pa of N2, and are forward ones alone, so less is lost where the products rejoin. Surfaces, chains and routes of several steps aren't counted, and can be far faster. Against 5 measured rates of silanes' and aluminium alkyls' eliminations at high pressure, the rates were off by a mean factor of 18.1 in ωB97M-V, 19.8 in PBE0-D3(BJ) and 86.0 in r²SCAN-D4. As free-energy barriers, in ωB97M-V, 8 differences between them of over 0.2 eV (0.68 on average) were 29% off, and 100% had the right sign. So ωB97M-V missed our pass mark (tenfold, with differences under 50% off and 85% right in sign). No transition metal's rate was checked, nor the slowing at low pressure. These rates aren't in the simulation.", "Ru(PF3)5": {"fastest_at_400_°C": "Ru(PF3)5 → Ru(PF3)4 + PF3", "log10 of a ceiling on the calculated channels' forward rate per second at 200, 300 and 400 °C": {"ωB97M-V": [0.1, 3.6, 5.9], "PBE0-D3(BJ)": [-0.6, 3.0, 5.4], "r²SCAN-D4": [-0.4, 3.1, 5.6], "ωB97M(2)": [-1.1, 2.5, 5.1], "CCSD(T)": [0.0, 3.5, 5.9]}}, "O2": {"fastest_at_400_°C": "O2 → 2 O", "log10 of a ceiling on the calculated channels' forward rate per second at 200, 300 and 400 °C": {"ωB97M-V": [-48.3, -38.7, -32.0], "PBE0-D3(BJ)": [-49.1, -39.4, -32.5], "r²SCAN-D4": [-51.4, -41.2, -34.1], "ωB97M(2)": [-47.9, -38.4, -31.7], "CCSD(T)": [-45.8, -36.6, -30.2]}}, "H2": {"fastest_at_400_°C": "H2 → 2 H", "log10 of a ceiling on the calculated channels' forward rate per second at 200, 300 and 400 °C": {"ωB97M-V": [-39.8, -31.6, -25.8], "PBE0-D3(BJ)": [-38.0, -30.1, -24.5], "r²SCAN-D4": [-39.4, -31.3, -25.6], "ωB97M(2)": [-39.8, -31.6, -25.8], "CCSD(T)": [-40.2, -31.9, -26.1]}}}}, "simulated_growth": {"about": "Simulated every 25 °C. Growth is the metal's atoms a nm² in the last cycle, and counts from 0.15. It's unlimited, as in chemical vapour deposition, if it's over 30 or if a dose of the precursor by itself still deposits over a quarter as much after 200 to 1,900 s of it, on the shared steps, which lack any traps or routes that this cycle's add. That deposit may then still be changing, by tenfold or more. What one reactant deposits otherwise is named at about that share, and etching is a net loss of the metal. Such rates assume an endless supply of gas. Self-limited growth needn't be saturated, since the cycle may clear the residues that stop a reactant by itself. A window is where growth is self-limited, the metal's share of the deposit is within 9 at.% of the film's, the precursor doesn't go on depositing with its residues, and no foreign solid is named. One is named only if it's favoured at the end of every dose (in unlimited growth, of the precursor's), among the elements and the incomplete set of compounds, nearly all binary, that were calculated. The face also has to hold over one atom a nm² of each of its foreign elements, even if only in whole ligands, so a solid may be favoured within a window too. Of several, the one that gains most for each of its atoms is named, though another may be more stable. All four functionals put every checked deposition from a halide, a carbonyl or RuO4 too far uphill, by about half of its enthalpy's mean size, so a lack of growth, or etching, may be false even where they agree.", "doubt": "RuO2 leaves as fast as its vapour pressure in the model allows at 500 °C in RPBE. That rate is an upper bound, and the pressure can be several powers of ten off, so any etching, onset or end of growth there is unsure. Up to 400 °C the film is etched as RuO4 in only some functionals (350 to 400 °C in RPBE), so that may be their error.", "rev-vdW-DF2": {"outcomes": {"50 to 125 °C": "no growth of Ru, with solid RuO2 favoured", "150 to 550 °C": "no growth of Ru", "575 to 650 °C": "etching"}, "°C": [100, 150, 200, 250, 300, 350, 400], "Ru in a cycle": [0, 0, 0, 0, 0, 0, 0], "Ru from the precursor alone": [0, 0, 0, 0, 0, 0, 0.0098], "still_changing_in_the_last_cycle": "475 to 525 °C", "at_400_°C_where_the_cycles_give_no_growth": {"left_on_each_nm2": {"O*": 2.5, "P*": 1.8}, "most_limiting_step": "The face is still slowly filling with P, of which the doses remove less than they bring."}}, "r²SCAN+rVV10": {"outcomes": {"50 to 175 °C": "no growth of Ru, with solid RuO2 favoured", "200 to 525 °C": "no growth of Ru", "550 to 650 °C": "unlimited growth"}, "°C": [100, 150, 200, 250, 300, 350, 400], "Ru in a cycle": [0, 0, 0, 0, 0, 0, 0], "Ru from the precursor alone": [0, 0, 0, 0, 0.005, 0.017, 0.05], "still_changing_in_the_last_cycle": "500 to 650 °C", "earlier_cycles_that_did_grow_where_the_last_doesn't,_if_ten_or_more": {"400 °C": 13}, "at_400_°C_where_the_cycles_give_no_growth": {"left_on_each_nm2": {"P*": 4.9, "O*": 2.9}, "most_limiting_step": "The face is still slowly filling with P, of which the doses remove less than they bring."}}, "optB88-vdW": {"outcomes": {"50 to 150 °C": "no growth of Ru, with solid RuO2 favoured", "175 to 475 °C": "no growth of Ru", "500 °C": "unlimited growth", "525 to 575 °C": "no growth of Ru", "600 to 650 °C": "unlimited growth"}, "°C": [100, 150, 200, 250, 300, 350, 400], "Ru in a cycle": [0, 0, 0, 0, 0, 0, 0.011], "Ru from the precursor alone": [0, 0, 0, 0.0085, 0.038, 0.11, 0.23], "still_changing_in_the_last_cycle": "400 to 650 °C", "earlier_cycles_that_did_grow_where_the_last_doesn't,_if_ten_or_more": {"375 °C": 13, "400 °C": 22}, "at_400_°C_where_the_cycles_give_no_growth": {"left_on_each_nm2": {"O*": 3.2, "P*": 2.9}, "most_limiting_step": "None was confirmed. Making Ru(PF3)5* → Ru(PF3)4* + PF3* ten times faster both ways raises the growth a few cycles later from 0.009 to 0.067, the most of 1 tried that pile up no residue, but that gain fades. Over the last 20 of 200 more cycles the mean growth is 0.00038 with that haste, and 7.9e-05 without. No other step was followed so long."}}, "RPBE": {"outcomes": {"50 to 150 °C": "no growth of Ru, with solid RuO2 favoured", "175 to 325 °C": "no growth of Ru", "350 to 650 °C": "etching"}, "°C": [100, 150, 200, 250, 300, 350, 400], "Ru in a cycle": [0, 0, 0, 0, 0, -0.17, -1.1], "Ru from the precursor alone": [0, 0, 0, 0, 0, 0, 0], "at_325_°C_where_the_cycles_give_no_growth": {"left_on_each_nm2": {"O*": 3.6}}}, "rev-vdW-DF2, if every adsorbate crowds every other": {"50 to 350 °C": "no growth of Ru, with solid RuO2 favoured", "375 to 550 °C": "no growth of Ru", "575 to 650 °C": "etching"}}, "one_simulated_cycle": {"about": "Cycle 100 of rev-vdW-DF2's simulation at 400 °C, on each nm². Only the largest amounts are given.", "doses": [{"dose": "Ru(PF3)5", "gases_given_off_less_taken_up": {}, "left_after_its_purge": {"O*": 2.5, "P*": 1.8}}, {"dose": "O2", "gases_given_off_less_taken_up": {"O2(g)": -7.5}, "left_after_its_purge": {"O*": 16, "PO*": 1.8}}, {"dose": "H2", "gases_given_off_less_taken_up": {"H2(g)": -15, "H2O(g)": 15, "HF(g)": 0.016}, "left_after_its_purge": {"O*": 2.5, "P*": 1.8}}], "atoms_still_piling_up_in_each_cycle": {"P": 0.0053}}, "simulated_window_up_to_400_°C": {"rev-vdW-DF2": "none", "r²SCAN+rVV10": "none", "optB88-vdW": "none", "RPBE": "none", "agreement": "No functional has one.", "rev-vdW-DF2, if every adsorbate crowds every other": "none"}}